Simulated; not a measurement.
{"formula": "SrVF6", "space_group": "P-1", "property": "band gap", "method": {"name": "HSE06, without phonons or spin–orbit coupling", "program": "dft", "known_error": "In our tests on 44 magnetic insulators of 3d metals, HSE06 missed the measured gap, mostly an edge of absorption, by 0.7 eV on average, and was usually too wide."}, "notes": ["The least direct gap is taken within one spin.", "Excitations within a partly filled d shell can absorb light far below this gap.", "Coordinates of k are in the reciprocal axes of the conventional cell.", "The remaining notes are on the crystal's structure and ground state.", "r²SCAN+U can choose the wrong magnetic order, or give one to a crystal that really has none.", "A U can give moments to a compound with one d electron that really has none, as it does the metal SrVO₃, and VO₂, whose ions really pair.", "With a U, an order of the d orbitals can distort a crystal far more than it really does."], "caution": "The crystal's structure or ground state is in some doubt; see the notes after the results.", "values": {"band_gap_eV": 3.3, "gap_type": "indirect", "valence_top_at": "zone-boundary point k = (0, 0.5, 0)", "conduction_bottom_at": "zone-boundary point k = (0.5, −0.5, 0)", "least_direct_gap_eV": 3.37, "least_direct_gap_at": "zone-boundary point k = (0.5, −0.5, 0)", "sizes_of_the_largest_moments_within_atomic_spheres_μB": {"V": 0.77}}, "structure": {"cell": {"a": 4.626, "b": 4.646, "c": 4.819, "alpha": 98.12, "beta": 98.09, "gamma": 98.47}, "sites": [["Sr", "1a", 0, 0, 0], ["V", "1h", 0.5, 0.5, 0.5], ["F", "2i", 0.1886, 0.2582, 0.5767], ["F", "2i", 0.2504, 0.5716, 0.1878], ["F", "2i", 0.4251, 0.8165, 0.747]], "relaxed_in": "r²SCAN+U (U = 1 eV on V)", "starting_structure": "a calculated one from the Open Quantum Materials Database"}, "ground_state": {"method": "r²SCAN+U", "program": "dft", "energy_above_hull_meV_per_atom": 0, "band_gap_eV": 1.36, "magnetic_order": "ferromagnetic", "kind_of_order_is_decided_in_this_method": false}, "notes_on_the_results": {"notes": ["Both edges belong to the majority spin.", "The remaining notes are on the crystal's structure and ground state.", "The crystal's relaxation moved far from the starting structure.", "The crystal's relaxation began in space group Fm-3m with 8 atoms in the primitive cell, and didn't keep that symmetry.", "The magnetic order is undecided, since the lowest states are too close to rank with confidence.", "The gap depends on the order: in r²SCAN+U and on the same k-points, another state, with opposed spins and no net moment, has a gap that is 0.11 eV wider."]}, "run_times": {"this_property": ["HSE06 single point with band energies (8 atoms, 75 k-points, bands at 7 k-points, spin-polarised): 23 s on 16 vCPUs (AMD EPYC)."]}}